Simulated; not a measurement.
{"formula": "CaLaY2Fe", "space_group": "P4/mmm", "property": "altermagnetism and spin splitting", "method": {"name": "r²SCAN", "program": "dft", "known_error": "Its classing of a given order agreed with a second analysis for all 137 antiferromagnets in our tests, so it is as sure as the calculated order and structure."}, "notes": ["The remaining notes are on the crystal's structure and ground state.", "r²SCAN puts the magnetic metals Cr, Fe and Co too low in energy beside many of their compounds, so one that has been made can seem unstable, most of all where that element is among its competing phases.", "r²SCAN can give a metal moments that are too large, or that the real one lacks, and can choose the wrong order."], "caution": "The crystal's structure or ground state is in some doubt; see the notes after the results.", "values": {"is_altermagnet": false, "largest_spin_moment_within_a_sphere_μB": 1.51}, "structure": {"cell": {"a": 5.484, "c": 5.434}, "sites": [["Ca", "1a", 0, 0, 0], ["La", "1c", 0.5, 0.5, 0], ["Y", "2e", 0, 0.5, 0.5], ["Fe", "1d", 0.5, 0.5, 0.5]], "relaxed_in": "r²SCAN", "starting_structure": "a calculated one from the Alexandria database"}, "ground_state": {"method": "r²SCAN", "program": "dft", "energy_above_hull_meV_per_atom": 180, "magnetic_order": "antiferromagnetic"}, "notes_on_the_results": {"notes": ["In the calculated order, spins are opposed in all of the Fe–Fe pairs at 5.43 Å and in half at 5.48 Å. The real crystal's pattern can be another.", "It isn't an altermagnet, since a translation takes one spin's atoms to the other's, which makes the two spins' bands the same at every k-point. None of the orders that were searched is one.", "The remaining notes are on the crystal's structure and ground state.", "In its magnetic order, a distortion strains the crystal by up to 1.6%, which is averaged out in the structure that is given."]}}